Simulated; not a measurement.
{"formula": "Ag3Au4Sn", "space_group": "I4/mmm", "property": "optical response and colour of a metal", "method": {"name": "r²SCAN", "program": "dft", "known_error": "In our tests on 21 metals, its reflectance near 633 nm missed the measured one by 4 percentage points in the median, but by 19 to 28 in copper, TiN and AuAl₂, and in an earlier test by 38 in VN."}, "notes": ["The spectrum is that of independent particles, without local fields or spin–orbit coupling. The free electrons' damping isn't calculated, but taken as 0.1 eV. The transitions between bands are smeared by 0.1 eV, and their lifetimes, which would smooth peaks and dips, are left out.", "A reflectance is a flat surface's at normal incidence, and the colour is that of its mirror reflection in daylight. They and ε are means over polarisations. The film is free-standing and has that mean ε, and the sunlight is AM1.5G. The sphere is far smaller than the wavelength, and a value for a range is a mean over photon energy.", "r²SCAN puts the filled d bands of Ag and Au too high, so any transitions from them begin too low, in a true metal by some tenths of an eV.", "The lowest plasmon is taken as the first energy at which ε₁ rises through zero with an ε₂ under 2, or under 5 if that zero is sharp."], "structure": {"cell": {"a": 4.307, "c": 15.643}, "sites": [["Ag", "2a", 0, 0, 0], ["Ag", "4e", 0, 0, 0.2481], ["Au", "8g", 0, 0.5, 0.1272], ["Sn", "2b", 0, 0, 0.5]], "relaxed_in": "r²SCAN", "starting_structure": "a calculated one from the Alexandria database"}, "values": {"unscreened_plasma_energy_of_free_electrons_eV": 6.98, "least_unscreened_plasma_energy_over_polarisations_eV": 5.96, "polarisation_of_plasmon_and_onset": "across c", "lowest_plasmon_eV": null, "interband_onset_eV": null, "reflectance_percent": {"450 nm": 63, "550 nm": 75, "633 nm": 77, "650 nm": 78}, "permittivity_at_633_nm": {"ε1": -17, "ε2": 13}, "interband_ε2": {"0.5 eV": 61, "0.75 eV": 62, "1 eV": 38, "1.25 eV": 21, "1.5 eV": 17, "2 eV": 12, "3 eV": 6.8, "5 eV": 4.3}, "plasmonic_quality_−ε1/ε2_at_633_nm": 1.3, "colour_CIELAB": {"L*": 89, "a*": -2, "b*": 9, "C*": 9}, "sunlight_absorbed_by_an_opaque_piece_percent": 22, "daylight_through_a_10_nm_film_percent": 32, "width_of_hyperbolic_range_eV": 0.0, "absorption_of_a_small_sphere_in_water_um2_per_um3": {"400 to 700 nm": 23, "700 to 1350 nm": 2.5}, "mean_interband_ε2_from_800_to_2500_nm": 39}, "ground_state": {"method": "r²SCAN", "program": "dft", "energy_above_hull_meV_per_atom": 48, "magnetic_order": "none"}, "notes_on_the_results": {"notes": ["The free electrons' plasma energy is 6.98 eV (7.4 across c and 6.0 along c). The plasmon is given for light polarised across c, where the crystal conducts best. That polarisation's ε₁ first rises through zero at 7.55 eV, but with an ε₂ of 3.2 that is too damped to count as a plasmon. With such a loss a zero counts only if its width is under a fifth of its energy, and this one's width is more than that energy. That polarisation has no plasmon up to 23 eV.", "For light polarised across c, the ε₂ of the transitions between bands is already over 1 at 0.3 eV, the lowest energy that is looked at, so no onset is given.", "The absorption of a small sphere of it in water has no strong, clear peak between 0.5 and 5 eV, but rises to 92 μm² per μm³ by 5 eV. The sphere's plasmon needs ε₁ near −3.5 and a small ε₂.", "From 7.56 eV to 8 eV, the highest that is looked at, ε₁ is negative for one polarisation and positive for another. But to count as hyperbolic it has to be larger in size than ε₂ in both, and no such range is 0.05 eV wide. Within that stretch it comes nearest at 7.99 eV, where ε is 0.06 + 3.1i across c and −0.14 + 2.7i along c."]}, "run_times": {"this_property": ["r²SCAN single point with independent-particle optics (8 atoms, 400 k-points, 200-point k-mesh for the optics, 119 bands, k·p interpolation between the k-points): 51 s on 4 vCPUs (AMD EPYC)."]}}